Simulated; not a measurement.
{"formula": "Li2CeScSe4", "space_group": "P2/m", "property": "refractive index and optical absorption", "method": {"name": "r²SCAN by independent particles, moved to HSE06's gap, without excitons, local fields, phonons or spin–orbit coupling", "program": "dft", "known_error": "We have no test on magnets, and in our tests on 54 other crystals with direct gaps over 1.2 eV, it missed the refractive index measured below the gap by 3% on average."}, "notes": ["Spin–orbit coupling, which is left out, splits a partly filled f shell, and may change the gap and this spectrum markedly.", "The onsets share the error of HSE06's gap. We have no test on such magnets, and in our tests on 44 magnetic insulators of 3d metals HSE06 missed the measured gap by 0.7 eV on average.", "Coordinates of k are in the reciprocal axes of the conventional cell.", "The remaining notes are on the crystal's structure and ground state.", "r²SCAN leaves the 4f electron of trivalent Ce at the Fermi level, which can make an insulator a metal. A partly filled 4f shell has several states in r²SCAN, and a calculation can end in one that is up to 0.1 eV per atom above the lowest.", "Beside the open 4f shell of trivalent Ce, Eu or Yb, the gap in r²SCAN usually opens at the 4f levels, and was 4 to 8 times too narrow in our tests on five oxides.", "r²SCAN can choose the wrong magnetic order, or give one to a crystal that really has none."], "caution": "Some of these results are doubtful; see the notes after them.", "structure": {"cell": {"a": 6.874, "b": 4.051, "c": 7.05, "beta": 109.92}, "sites": [["Li", "1a", 0, 0, 0], ["Li", "1f", 0, 0.5, 0.5], ["Ce", "1e", 0.5, 0.5, 0], ["Sc", "1g", 0.5, 0, 0.5], ["Se", "2m", 0.2461, 0, 0.7271], ["Se", "2n", 0.2557, 0.5, 0.2696]], "relaxed_in": "r²SCAN", "starting_structure": "a calculated one from the Alexandria database"}, "values": {"refractive_index_at_long_wavelengths": 2.34, "electronic_permittivity": 5.5, "refractive_index_at_589_nm": 2.47, "refractive_index_at_589_nm_by_polarisation": {"perpendicular to the bc plane": 2.36, "along c": 2.53, "along b": 2.53}, "birefringence_at_long_wavelengths": 0.125, "birefringence_at_589_nm": 0.177, "abbe_number": null, "onset_of_direct_absorption_at_1_per_μm_eV": 2.36, "onset_above_band_gap_eV": 0.14, "onset_of_direct_absorption_at_10_per_μm_eV": 4.52, "direct_absorption_at_589_nm_per_μm": 0, "efficiency_of_an_ideal_solar_cell_0.5_μm_thick_by_direct_absorption_percent": 12.8}, "ground_state": {"method": "r²SCAN", "program": "dft", "energy_above_hull_meV_per_atom": null, "magnetic_order": "ferromagnetic", "kind_of_order_is_decided_in_this_method": false}, "notes_on_the_results": {"notes": ["Every transition is moved up by 1.90 eV, which makes the least direct gap 2.24 eV, as in HSE06. That is also its band gap, to within 0.02 eV. The spectrum's run in the DFT code moved the transitions up by 1.65 eV, and our own script moved them from there to HSE06's direct gap, keeping their dipoles and finding the change in ε₁ by the Kramers–Kronig relation.", "The transition across r²SCAN's least direct gap, at the zone-boundary point k = (0.5, 0.5, −0.5), is weak: its Kane energy 2|p|²/m is 0.02 eV, as a mean over polarisations. The first transition at that point whose mean Kane energy is 1 eV or more lies 2.35 eV higher.", "Some polarisation reaches 1 per μm at 2.26 eV, and at 2.69 eV all of them do, a spread of 0.43 eV. The first polarisation lies along b and the last nearly perpendicular to the bc plane, 90° apart.", "Up to 9 eV, the mean ε₂, smoothed by 0.1 eV, has peaks of 0.49 at 2.7 eV, 9.9 at 4.9 eV, 7.1 at 6.4 eV and 8.2 at 8.2 eV.", "The mean index rises by 0.0929 from 656 to 486 nm, for an Abbe number of 15.9, which doesn't count, since the crystal absorbs at or near those wavelengths.", "The mean indices, the absorption, its onsets and the efficiency are from n and k averaged over the three principal polarisations, whose permittivities are the eigenvalues of the complex tensor. The electronic permittivity is the mean of those eigenvalues in the static limit, and so needn't be the mean index squared.", "Sunlight (AM1.5G) offers 10.3 mA/cm² above the band gap of 2.22 eV, of which a film 500 nm thick on a mirror, with no reflection at its front, absorbs 7.3. With only the radiative loss of a perfect absorber with that gap, a film's efficiency would be 12.8%. That is as uncertain as the absorption near the edge.", "The shift exceeds the gap that it corrects, so the strength of the absorption near the edge is uncertain. Where that absorption is strong, the index is uncertain too, even at long wavelengths. In a magnet one shift for all transitions is crude, and those within an ion's own shell, which colour many such crystals, are missing. r²SCAN misplaces the f levels of Ce, so the transitions from or to them are unreliable.", "The remaining notes are on the crystal's structure and ground state.", "The magnetic order is undecided, since the lowest states are too close to rank with confidence."]}, "run_times": {"this_property": ["HSE06 single point with band energies, 2 runs (8 atoms, 45 k-points, bands at 7 k-points, spin-polarised): 3.6 to 3.7 min each on 16 vCPUs (Intel Xeon).", "PBEsol+U single point (8 atoms, 18 k-points, spin-polarised): 23 s on 4 vCPUs (Intel Xeon).", "PBEsol+U single point (8 atoms, 18 k-points, spin-polarised): 9 s on 16 vCPUs (Intel Xeon).", "PBEsol+U search for the lowest filling of the orbitals (8 atoms, 18 k-points, spin-polarised, light settings): 81 s on 4 vCPUs (Intel Xeon).", "r²SCAN single point with independent-particle optics, 2 runs (8 atoms, 240 k-points, spin-polarised): 41 s (1 k-point for the optics, 28 empty bands) and 4.7 min (52 empty bands, k·p interpolation between the k-points) on 16 vCPUs (Intel Xeon).", "Together these used 3.5 vCPU-hours.", "Of these, the runs added for an absorption spectrum (methods run: r²SCAN) used 86 vCPU-minutes.", "A calculation may also rest on runs that weren't added for it."]}}